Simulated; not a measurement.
{"formula": "NiIr2Sn4", "space_group": "R-3m", "property": "electric field gradients and quadrupole couplings", "method": {"name": "r²SCAN", "program": "our DFT code", "known_error": "These runs use's own PAW data, which differ from the ground state's."}, "notes": ["The gradients are for atoms at rest. Vzz is the tensor's principal value of largest size. A coupling is the size of eQVzz/h, for the isotope's tabulated quadrupole moment Q (Stone, IAEA, INDC(NDS)-0833, 2021). A site's number counts its element's sites in the structure's order.", "Spin–orbit coupling is left out, which can move the gradients at and beside Ir and Sn. In our tests it moved some heavy elements' by next to nothing, and Bi's in Bi₂Se₃ by over half."], "caution": "Some of these results are doubtful; see the notes after them.", "values": {"sites": {"Ni": {"Vzz_1e21_V_per_m2": -5.4, "asymmetry": 0.0, "isotope": "61Ni", "quadrupole_coupling_size_MHz": 21.2, "highest_NQR_line_MHz": 10.6}, "Ir": {"Vzz_1e21_V_per_m2": -19.9, "asymmetry": 0.0, "Vzz_axis": "along c (along its bonds to Ni and Sn)", "isotope": "191Ir", "quadrupole_coupling_size_MHz": 392, "highest_NQR_line_MHz": 196}, "Sn1": {"Vzz_1e21_V_per_m2": 3.73, "asymmetry": 0.0}, "Sn2": {"Vzz_1e21_V_per_m2": 10.4, "asymmetry": 0.0}}}, "structure": {"cell": {"a": 4.171, "c": 27.465}, "sites": [["Ni", "3a", 0, 0, 0], ["Ir", "6c", 0, 0, 0.0946], ["Sn", "6c", 0, 0, 0.1997], ["Sn", "6c", 0, 0, 0.3771]], "relaxed_in": "r²SCAN", "starting_structure": "a calculated one from the Alexandria database"}, "ground_state": {"method": "r²SCAN", "program": "our DFT code", "energy_above_hull_meV_per_atom": 49, "magnetic_order": "none"}, "notes_on_the_results": {"notes": ["By Löwdin's projections in our DFT code, Ir's d orbitals hold 8.25 electrons, and dxy + dx²−y² − (dxz + dyz)/2 − dz² is +0.06, with z along the axis of Vzz. These counts move charge from anions to cations, so they compare only between sites with like neighbours, and to about 0.03 electron. A positive imbalance makes Vzz more positive, but uneven p orbitals, which aren't counted, often outweigh it.", "The gradient at Ir is less sure than the known error says.", "The gradient at Ni is less sure than the known error says. In our repeats of gradients over 0.3 × 10²¹ V/m² that passed our other checks, our DFT code's and VASP's sizes differed by over a quarter at 17 of 48 sites of Ni, against 4% of the sites of most other elements.", "At Ni, Sn1 and Sn2, a coarser mesh of k-points may change the gradient by up to a quarter, or by 0.04 × 10²¹ V/m² where it is small."]}, "run_times": {"this_property": ["Our DFT code, r²SCAN single point with electric field gradients (7 atoms, 3,267 k-points): 68 s on 4 vCPUs (Intel Xeon).", "Our DFT code, r²SCAN single point with electric field gradients on a coarser k-mesh as a check (7 atoms, 1,350 k-points): 57 s on 4 vCPUs (Intel Xeon).", "Our DFT code, r²SCAN single point (7 atoms, 722 k-points): 21 s on 4 vCPUs (AMD EPYC).", "Together these used 9.7 vCPU-minutes."]}}